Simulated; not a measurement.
{"formula": "KWSbO6", "space_group": "Ima2", "property": "relaxed structure and formation energy", "method": {"name": "r²SCAN", "program": "our DFT code", "known_error": "On oxides and halides in our tests, it missed measured formation enthalpies by 0.07 eV per atom and volumes by 1% on average. Its competing phases and elements may have used any of our builds. Put on one zero, their energies agreed within 0.13 meV per atom in nine of ten, but about one magnetic run in fifty ended in another state."}, "notes": ["The values with spin–orbit coupling rest on a further run, with no atom moved. All the others leave it out. In our tests on six compounds, our DFT code and VASP differed by 0.01 eV per atom on average in the coupling's effect on the formation energy.", "The hull is built from a list of measured and predicted phases of these elements, in the same method. Most of those were relaxed by a learned potential and then loosely by DFT, which in a few left the potential's cell as it was.", "In our tests the cohesive energies of 22 transition metals missed by 0.4 eV per atom on average, and a compound carries its elements' errors in proportion.", "A label such as O1 counts that element's sites, in the structure's order.", "The formation energy is relative to bcc K, bcc W, rhombohedral Sb and O₂ molecules.", "Our list of phases has no other structure of this formula, so none was compared.", "In a wide-gap oxide of Ti, V, Nb, Ta, Mo or W, the gap in r²SCAN is typically 0 to 15% below the measured edge of absorption, by our tests."], "caution": "Some of these results are doubtful; see the notes after them.", "values": {"formation_energy_eV_per_atom": -2.069, "energy_above_hull_meV_per_atom": 0, "cohesive_energy_eV_per_atom": 5.23, "band_gap_eV": 3.43, "gap_is_direct": false, "least_direct_gap_eV": 3.62, "density_g_per_cm3": 5.35, "volume_Å3_per_atom": 15.21, "magnetic_order": "none", "formation_energy_with_spin_orbit_eV_per_atom": -2.058, "band_gap_with_spin_orbit_eV": 3.42, "least_direct_gap_with_spin_orbit_eV": 3.52, "dimensions_of_bonding": 3, "is_polar": true, "nearest_neighbours_Å": {"W–O": 1.76, "Sb–O": 1.96, "K–O": 2.76}, "neighbours": {"K": "9 O at 2.76 to 3.53 Å [2 more O at 3.69 Å]", "W": "6 O (5 at 1.76 to 1.90 and 1 at 2.26 Å) [WO₆ octahedron, uneven bonds, angles 82 to 100°]", "Sb": "6 O (2 at 1.96, 2 at 1.97 and 2 at 1.98 Å) [SbO₆ octahedron, angles 86 to 94°]", "O1": "2 Sb at 1.96 Å (133° apart) and 2 K at 2.82 and 3.02 Å", "O2": "2 W at 1.76 and 2.26 Å (139° apart) and 1 K at 3.48 Å", "O3": "1 W at 1.90 Å, 1 Sb at 1.98 Å (W–O–Sb 135°) and 1 K at 2.76 Å", "O4": "1 W at 1.89 Å, 1 Sb at 1.97 Å (W–O–Sb 146°) and 1 K at 3.19 Å"}, "shortest_distances_of_other_pairs_Å": {"W–Sb": 3.59, "Sb–Sb": 3.59, "W–W": 3.78, "K–Sb": 3.81, "K–W": 3.98}, "lowest_mixture_of_other_formulas": [{"formula": "KSb5O13", "space_group": "P2_1/m", "share_of_atoms": 0.422, "formation_energy_eV_per_atom": -1.573, "structure_is_from": "the Materials Project"}, {"formula": "K2W2O7", "space_group": "P2_1/c", "share_of_atoms": 0.367, "formation_energy_eV_per_atom": -2.396, "structure_is_from": "the Materials Project"}, {"formula": "K2W4O13", "space_group": "P1", "share_of_atoms": 0.211, "formation_energy_eV_per_atom": -2.369, "structure_is_from": "the Materials Project"}], "energy_above_that_mixture_meV_per_atom": -27}, "measured": ["Measured on KSbWO6 (pyrochlore-related, Fd-3m): density 5.4886 g/cm³ (powder, calculated from X-ray cell)."], "structure": {"cell": {"a": 7.19, "b": 10.099, "c": 7.54}, "sites": [["K", "4b", 0.25, 0.156, 0], ["W", "4b", 0.25, 0.7384, 0.1762], ["Sb", "4a", 0, 0, 0.3936], ["O", "4b", 0.25, 0.0778, 0.3867], ["O", "4b", 0.25, 0.6804, 0.3969], ["O", "8c", 0.0645, 0.629, 0.706], ["O", "8c", 0.0631, 0.6286, 0.0805]], "relaxed_in": "r²SCAN", "before_relaxation": {"source": "a calculated one from the Materials Project", "space_group": "Ima2", "cell": {"a": 7.283, "b": 10.449, "c": 7.402}, "sites": [["K", "4b", 0.25, 0.153, 0], ["W", "4b", 0.25, 0.7487, 0.1949], ["Sb", "4a", 0, 0, 0.4431], ["O", "4b", 0.25, 0.0756, 0.4389], ["O", "4b", 0.25, 0.691, 0.4423], ["O", "8c", 0.0602, 0.6267, 0.7484], ["O", "8c", 0.0596, 0.6281, 0.1343]]}}, "notes_on_the_results": {"notes": ["DFT reaches this structure both by itself and after a learned potential has taken the relaxation's first steps. No distortion of lower symmetry was looked for, except any that an order of spins or orbitals brings, so the crystal may be unstable against one.", "The crystal's relaxation moved far from the starting structure.", "Through its 6 O, W shares corners with 2 W (W–O–W 139°) and 4 Sb. Through its 6 O, Sb shares corners with 4 W and 2 Sb (Sb–O–Sb 133°). That count leaves out K.", "No moments survive from a start with parallel spins.", "The band gap is indirect, from a point near k = (0.57, 0, 0) to Γ. The least direct gap lies at a point near k = (0.42, 0, 0). Here k is in the reciprocal axes of the conventional cell."]}, "run_times": {"relaxation_and_ground_state": ["The learned potential PET-MAD, first guess at the structure, which DFT may not use (18 atoms): 19 s on 4 vCPUs (AMD EPYC).", "Our DFT code, r²SCAN single point, 3 runs (18 atoms): from 8 s (3×3×3 k-mesh) to 29 s (45 k-points, spin-polarised) on 4 vCPUs (Intel Xeon), summing to 65 s.", "Our DFT code, r²SCAN single point (18 atoms, 45 k-points, spin-polarised): 8 s on 16 vCPUs (AMD EPYC).", "Our DFT code, r²SCAN relaxation (18 atoms, 45 k-points, 7 steps): 8 s on 16 vCPUs (AMD EPYC 9R45).", "Our DFT code, r²SCAN relaxation (18 atoms, 3×3×3 k-mesh, 9 steps): 32 s on 4 vCPUs (Intel Xeon Platinum 8488C).", "Our DFT code, r²SCAN single point with band energies, 2 runs (18 atoms, 45 k-points): 17 s (bands at 55 k-points) and 24 s (bands at 18 k-points) on 4 vCPUs.", "Our DFT code, r²SCAN+SOC single point with band energies (18 atoms, 3×3×3 k-mesh, bands at 13 k-points): 30 s on 4 vCPUs (AMD EPYC 9R45).", "Together these used 17 vCPU-minutes."]}}